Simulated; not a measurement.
{"formula": "C14H8Br2", "space_group": "P2_1", "property": "orbital make-up of the electronic states", "method": {"name": "r²SCAN+rVV10, with Löwdin's projections of the states", "program": "our DFT code", "known_error": "In our tests on 61 crystals, our DFT code and VASP agreed within 0.05 eV on a centre and 1 point on a share nine times in ten, but another choice of orbitals often changes a share by 10 to 60% of itself, and typically moves a centre by 0.1 eV, or by 0.3 for an early metal's d and 0.7 for a metal's p."}, "notes": ["Our DFT code projects the states on free atoms' orbitals, made orthogonal by Löwdin's method, and our own script averages over energy, so counts and shares are approximate.", "A shell's centre is the mean energy of the middle 80% of its filled states, over all its element's atoms, and its marks are the means around their 10% and 90% points. Its count includes its share of the bonds, so a formally empty shell has one too.", "Energies are from the valence-band top, and states are counted down to −12 eV, or −17 for C 2p and Br 4p. A shell may have gaps between its marks, so its centre is a mean and needn't be a level. Weight in a distant band can pull a mark far out, and the centre too.", "The shares of the highest filled and the lowest empty state are means over any states that are degenerate with them. Those within 0.3 eV can differ, since a flatter band nearby can outweigh that state.", "The rest of the states lies in shells that aren't named, such as most elements' outer s, or in no orbital, as between the atoms.", "These states are calculated without spin–orbit coupling, which would split Br 4p.", "The remaining notes are on the crystal's structure and ground state.", "In a crystal of molecules, the gap in r²SCAN+rVV10 was typically 35 to 45% narrower than by G₀W₀ in our tests."], "structure": {"cell": {"a": 6.815, "b": 3.886, "c": 20.286, "beta": 94.3}, "sites": [["C", "2a", -0.0031, -0.0016, 0.2842], ["C", "2a", 0.0071, 0.0803, 0.2149], ["C", "2a", 0.0134, 0.2459, 0.0796], ["C", "2a", 0.0371, 0.3422, 0.5812], ["C", "2a", 0.1341, 0.7671, 0.3877], ["C", "2a", 0.1471, 0.8309, 0.8866], ["C", "2a", 0.1557, 0.7472, 0.8194], ["C", "2a", 0.1531, 0.8401, 0.3222], ["C", "2a", 0.1772, 0.5816, 0.6847], ["C", "2a", 0.1702, 0.0739, 0.1136], ["C", "2a", 0.1709, 0.995, 0.1797], ["C", "2a", 0.1899, 0.5, 0.6176], ["C", "2a", 0.327, 0.8264, 0.7862], ["C", "2a", 0.3375, 0.7457, 0.7214], ["H", "2a", 0.0195, 0.3101, 0.0279], ["H", "2a", 0.0491, 0.2783, 0.5297], ["H", "2a", 0.2707, 0.9632, 0.912], ["H", "2a", 0.2892, 0.7776, 0.3007], ["H", "2a", 0.2962, 0.8618, 0.2036], ["H", "2a", 0.3235, 0.5635, 0.5944], ["H", "2a", 0.4483, 0.9524, 0.8143], ["H", "2a", 0.4675, 0.8061, 0.6957], ["Br", "2a", 0.3488, 0.5653, 0.4393], ["Br", "2a", 0.3835, 0.9321, 0.0649]], "relaxed_in": "r²SCAN+rVV10", "starting_structure": "a measured one from the Crystallography Open Database"}, "values": {"filled_shells": {"C 2p": {"electrons_per_atom": 3.1, "centre_eV": null, "lower_mark_eV": null, "upper_mark_eV": -1.3}, "H 1s": {"electrons_per_atom": 0.7, "centre_eV": -6.11, "lower_mark_eV": -10.0, "upper_mark_eV": -3.4}, "Br 4p": {"electrons_per_atom": 5.1, "centre_eV": -2.74, "lower_mark_eV": -6.0, "upper_mark_eV": -1.3}}, "shares_within_0.3_eV_of_the_valence_band_top_percent": {"C 2p": 85, "Br 4p": 14, "the rest": 1}, "shares_within_0.3_eV_of_the_conduction_band_bottom_percent": {"C 2p": 93, "Br 4p": 2, "the rest": 5}, "shares_of_the_highest_filled_state_percent": {"C 2p": 85, "Br 4p": 14, "the rest": 1}, "shares_of_the_lowest_empty_state_percent": {"C 2p": 91, "Br 4p": 2, "H 1s": 1, "the rest": 6}}, "ground_state": {"method": "r²SCAN+rVV10", "program": "our DFT code", "energy_above_hull_meV_per_atom": 154, "magnetic_order": "none"}, "notes_on_the_results": {"notes": ["Part of C 2p lies far down, among the s bands, which pull its lower mark down to −12.2 eV, and can pull its centre too, which comes out at −5.57 eV, so neither is given as a value."]}, "run_times": {"this_property": ["Our DFT code, r²SCAN+rVV10 single point with density of states (48 atoms, 84 k-points, 336-point k-mesh for the density of states): 2.3 min on 16 vCPUs (AMD EPYC)."]}}